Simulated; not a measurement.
{"formula": "Ti2NbMn2", "space_group": "Cmcm", "property": "magnetic ground state among collinear orders", "method": {"name": "r²SCAN", "program": "dft", "known_error": "On metals of V to Ni other than oxides and halides in our tests, it told rightly whether a magnet has a net moment or is an antiferromagnet in 82 of 96, made strong magnets' net moments 14% too large on average, and gave moments to 13 of 22 that have no magnetic order. Its competing phases and elements may have used any of our builds. Put on one zero, their energies agreed within 0.13 meV per atom in nine of ten, but about one magnetic run in fifty ended in another state."}, "notes": ["The moments are spins alone, and a site's is that within a sphere whose radius is about 0.4 of its atom's shortest bond.", "A label such as Ti1 counts that element's sites, in the structure's order.", "Moments that are too large can reverse the polarisation's sign, as they do in iron.", "In our tests r²SCAN made most magnetic metals' net moments too large, a few by over half. A weak moment can be several times too large, and even a large one may not be real."], "caution": "Some of these results are doubtful; see the notes after them.", "values": {"magnetic_order": "ferromagnetic", "kind_of_order_is_decided_in_this_method": false, "net_moment_μB_per_formula_unit": 0.27, "magnetisation_T": 0.044, "site_moments_μB": {"Ti1": -0.27, "Ti2": -0.07, "Nb": -0.14, "Mn1": 0.73, "Mn2": 0.22}, "spin_polarisation_at_fermi_level_percent": -18, "list_of_orders": [{"order": "parallel spins", "energy_meV_per_magnetic_atom": 0}, {"order": "spins opposed in all of the Mn1–Ti1 pairs at 2.54 Å, none of the Mn1–Mn1 pairs at 3.02 Å and none of the Mn1–Ti1 pairs at 8.67 Å", "energy_meV_per_magnetic_atom": 1.5}, {"order": "spins opposed in 1/4 of the Mn1–Mn1 pairs at 3.02 Å (0.1 μB on Ti and 0.4 μB on Mn)", "energy_meV_per_magnetic_atom": 18.2}]}, "structure": {"cell": {"a": 3.028, "b": 21.427, "c": 4.396}, "sites": [["Ti", "4c", 0, 0.047, 0.25], ["Ti", "4c", 0, 0.2373, 0.25], ["Nb", "4c", 0, 0.8573, 0.25], ["Mn", "4c", 0, 0.4518, 0.25], ["Mn", "4c", 0, 0.6456, 0.25]], "relaxed_in": "r²SCAN", "starting_structure": "a calculated one from the Alexandria database"}, "ground_state": {"method": "r²SCAN", "program": "dft", "energy_above_hull_meV_per_atom": 60}, "notes_on_the_results": {"notes": ["By their coarse meshes of k-points, the list's energies can be several meV off.", "The polarisation is averaged over about 0.1 eV, and is negative since it favours the minority spin.", "The magnetic order is undecided, since the lowest states are too close to rank with confidence. The values are for one of them. The opposed moments on Ti are too small to count in the order's name, and over 0.5 μB they would make it ferrimagnetic.", "No state is clearly lower than this one, of those found from 41 collinear starts. The list's distances and energies, per magnetic atom, are from rougher runs with fewer k-points, on the structure relaxed from parallel spins. With the two compared states relaxed and with the full k-points, the best other state lies 0.6 meV per magnetic atom higher. The list leaves out further states, from +20 up. The atoms that count as magnetic here are half of the Mn."]}}